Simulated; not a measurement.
{"formula": "Rb3YNp2S6", "space_group": "C2/m", "property": "Bader charges", "method": {"name": "r²SCAN+rVV10, with Bader's analysis of the density", "program": "our DFT code", "known_error": "In our tests on over 100 crystals, our DFT code's and VASP's mean charges of an element differed by 0.01 e in the median, and by about 0.3 e at most, in perchlorates, where our DFT code's match a calculation with all the electrons."}, "notes": ["A Bader charge is not an oxidation state: in a salt it's usually smaller, and in an alloy it also counts how the atoms share the space.", "Our own script averages the atoms' charges, and gives any maximum of the density on a bond between two like atoms of a non-metal or metalloid to those atoms.", "The values leave out spin–orbit coupling.", "The remaining notes are on the crystal's structure and ground state.", "A partly filled 5f shell has several states in r²SCAN, and a calculation can end in one that is up to 0.1 eV per atom above the lowest, with another gap and another ranking of the magnetic orders.", "The ground state's moments on neptunium are the spins alone, without the orbital moments that spin–orbit coupling brings. The real moments on neptunium, and their order, may be quite different, or they may vanish.", "r²SCAN puts the filled 5f levels of neptunium too high and the empty ones too low, so the real gap may be much wider than r²SCAN's.", "The ground state's two gaps alone don't show whether spin–orbit coupling has inverted the bands.", "With spin–orbit coupling a gap in r²SCAN+rVV10 is usually too narrow, unless the bands are inverted, so it needn't be nearer the real one than the gap without.", "r²SCAN+rVV10 can choose the wrong magnetic order, or give one to a crystal that really has none."], "caution": "The crystal's structure or ground state is in some doubt; see the notes after the results.", "values": {"mean_charges_e": {"Rb": 0.8, "Y": 2.02, "Np": 1.89, "S": -1.36}, "mean_basin_volumes_Å3": {"Rb": 27.6, "Y": 14.8, "Np": 21.4, "S": 32.8}}, "structure": {"cell": {"a": 7.157, "b": 12.395, "c": 7.961, "beta": 107.44}, "sites": [["Rb", "2a", 0, 0, 0], ["Rb", "4g", 0, 0.3326, 0], ["Y", "2d", 0, 0.5, 0.5], ["Np", "4h", 0, 0.1666, 0.5], ["S", "4i", 0.2384, 0, 0.6959], ["S", "8j", 0.2287, 0.3366, 0.6956]], "relaxed_in": "r²SCAN+rVV10", "starting_structure": "a calculated one from the Alexandria database"}, "ground_state": {"method": "r²SCAN+rVV10", "program": "our DFT code", "energy_above_hull_meV_per_atom": 0, "magnetic_order": "ferromagnetic", "kind_of_order_is_decided_in_this_method": false}, "notes_on_the_results": {"notes": ["The remaining notes are on the crystal's structure and ground state.", "The magnetic order is undecided, since the lowest states are too close to rank with confidence.", "The gap depends on the order: in r²SCAN+rVV10 and on the same k-points, another state, with opposed spins and no net moment, has a gap that is 0.14 eV wider."]}, "run_times": {"this_property": ["Our DFT code, r²SCAN+rVV10 single point with Bader charges (12 atoms, 162 k-points, spin-polarised): 73 s on 16 vCPUs (Intel Xeon)."]}}